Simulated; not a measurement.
{"formula": "CaPd3Al2", "space_group": "P6/mmm", "property": "plasma frequency and Fermi velocity", "method": {"name": "r²SCAN", "program": "The DFT code and BoltzTraP2 26.3.1", "known_error": "In our tests on 28 metals, its plasma frequencies missed the measured ones by 13% in the median and were mostly too high, most of all in the magnets Fe and FeSn, at 1.7 and 2.6 times the measured."}, "notes": ["BoltzTraP2 interpolated the bands from 952 irreducible k-points. The sums over the Fermi surface are at 300 K, without spin–orbit coupling. The plasma frequency is Drude's, unscreened. All electrons are taken to have one mean free path λ, which isn't calculated. Correlations that make electrons heavier are left out."], "values": {"plasma_frequency_eV": 5.23, "rms_fermi_velocity_1e5_m_per_s": 9.21, "resistivity_times_mean_free_path_1e-16_ohm_m2": 18.2, "lowest_plasma_frequency_eV": 2.56, "highest_plasma_frequency_eV": 8.3, "resistivity_times_mean_free_path_along_best_axis_1e-16_ohm_m2": 7.88, "resistivity_times_mean_free_path_along_worst_axis_1e-16_ohm_m2": 53.0}, "structure": {"cell": {"a": 5.612, "c": 3.902}, "sites": [["Ca", "1a", 0, 0, 0], ["Pd", "3g", 0.5, 0, 0.5], ["Al", "2c", "1/3", "2/3", 0]], "relaxed_in": "r²SCAN", "starting_structure": "a calculated one from the Open Quantum Materials Database"}, "ground_state": {"method": "r²SCAN", "program": "dft", "energy_above_hull_meV_per_atom": 16, "magnetic_order": "none"}, "notes_on_the_results": {"notes": ["The plasma frequency is 2.56 eV in the ab plane and 8.30 along c, with a root mean square of 5.23. On their own k-mesh, these sums have 0.22 states per eV and atom at the Fermi level.", "The resistivity times λ is 53.0 × 10⁻¹⁶ Ω m² in the ab plane and 7.88 along c, with a harmonic mean of 18.2.", "The remaining notes are on the crystal's structure and ground state.", "The crystal lies 16 meV per atom above another structure of this formula, one from our own calculations in space group Imma."]}, "run_times": {"this_property": ["r²SCAN single point with band energies, 5 runs (6 atoms, 490 k-points): from 13 s (bands at 84 k-points) to 24 s (bands at 320 k-points) on 4 vCPUs (AMD EPYC), summing to 97 s.", "r²SCAN single point with band energies, 2 runs (6 atoms, 490 k-points): 8 s (bands at 429 k-points) and 11 s (bands at 952 k-points) on 16 vCPUs (AMD EPYC).", "BoltzTraP2, band interpolation and Boltzmann transport, 4 runs (6 atoms, 5 bands): from 9 s (84 irreducible k-points) to 15 s (952 irreducible k-points) on 4 vCPUs (Intel Xeon), summing to 44 s.", "Together these used 14 vCPU-minutes."]}}